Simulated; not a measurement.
{"material": "amorphous Zr₇₄La₂₀Y₆ oxide", "family": "amorphous high-κ oxides", "design": {"base": "Zr", "second": "Y", "second_percent": 6, "third": "La", "third_percent": 20, "fourth": null, "fourth_percent": 0, "nitrogen": 0}, "nominal_atomic_percent": {"La": 6.97, "O": 65.16, "Y": 2.09, "Zr": 25.78}, "method": "One cell of this glass, which learned potentials quenched from the melt and DFT then relaxed. One cell's values scatter about the glass's. Springs kept the hot anions from pairing. So fast a quench leaves more disorder than a real glass has, and the composition may really crystallise or unmix. VASP then calculated the cells in r²SCAN+rVV10 at one k-point, without spin. A cell counts as relaxed if no force is over 0.15 eV/Å. A learned potential proposes how the ions follow a strain or a field, and directions in which it slides are pinned. That can leave one cell's modulus a fifth too high. The moduli are Voigt's averages, an upper bound. Neighbours are counted within 1.32 times the cation's usual distance to its three nearest anions, and their means are over the cations. The mean bond length averages each kind of bond's median. The formation energy is from the elements' crystals and molecules, whose runs had their own cutoff and k-meshes, with no correction. The electrons' responses are plain r²SCAN's. The spectrum is of independent electrons on a finer mesh, with the empty bands raised by HSE06's shift. Tauc's line is fitted where α is 30,000 to 200,000 per cm, and no gap is given where it ends well below the cells' lowest transitions. The index is at 633 nm, from ε∞ in a finite field, with that spectrum's dispersion.", "check_against_measurements": {"summary": "Against measurements on dense films and bulk glasses of oxides and oxynitrides, this method's mean error, and its root-mean-square error in a change, were: density 1% low and 5% (45 cases); Young's modulus 18% low and 21% (29 cases); index 1% high and 3% (34 cases); dielectric constant κ 3% low and 37% (76 cases); Tauc gap 13% low and 23% (31 cases, and 1 with no value). Over amorphous materials of all sorts, they were 1% high and 2% for 50 bond lengths, and 1% high and 13% for 53 coordination numbers. No formation energy or thermal conductivity was compared.", "properties": {"density": {"bar": "met", "least_change_taken_as_resolved": "12%"}, "Young's modulus": {"bar": "missed, with an error in a change of 21% (23% among films), against a bar of 11% and 64% for predicting no change", "least_change_taken_as_resolved": "26%"}, "refractive index": {"bar": "missed, with an error in a change of 4.1% among films, against a bar of 3.5% and 19% for predicting no change", "least_change_taken_as_resolved": "7%"}, "dielectric constant κ": {"bar": "missed, with an error in a change of 37% (45% among films), against a bar of 15% and 90% for predicting no change", "least_change_taken_as_resolved": "57%"}, "Tauc gap": {"bar": "missed, with an error in a change of 23%, against a bar of 9% and 39% for predicting no change", "least_change_taken_as_resolved": "26%"}, "mean bond length": {"bar": "missed, with an error in a change of 2.7% among films, against a bar of 2% and 22% for predicting no change", "least_change_taken_as_resolved": "4%"}, "mean coordination number": {"bar": "missed, with an error in a change of 13% (15% among films), against a bar of 10% and 69% for predicting no change", "least_change_taken_as_resolved": "17%"}}}, "known_limit": "In the comparison with measurements, five of nine films with much La or Zr had a calculated κ of 1.6 to 1.8 times the measured one, though two of LaLuO₃ had a third too little. So a rise in κ that comes from adding either may not be real.", "atoms_in_the_cell": {"La": 7, "O": 67, "Y": 3, "Zr": 26}, "density_g_per_cm3": 5.672, "youngs_modulus_gpa": 112.412, "mean_coordination": 6.667, "mean_bond_length_angstrom": 2.228, "formation_energy_ev_per_atom": -3.708, "static_dielectric_constant": 26.526, "refractive_index": 2.153, "tauc_gap_ev": 5.0, "bulk_modulus_gpa": 114.545, "shear_modulus_gpa": 42.057, "electronic_dielectric_constant": 4.484, "hse06_gap_between_levels_at_gamma_ev": 4.884, "failures": [], "structure_from_the_learned_potential": {"cubic_cell_side_angstrom": 11.144, "positions_angstrom": {"La": [[9.685, 2.891, 4.362], [10.942, 3.729, 7.776], [8.273, 1.033, 7.336], [2.543, 2.293, 2.457], [6.906, 4.525, 6.6], [3.261, 6.6, 1.336], [5.475, 6.843, 9.376]], "O": [[8.422, 10.537, 9.119], [6.982, 8.342, 10.3], [0.942, 6.267, 0.108], [0.177, 9.727, 5.958], [4.733, 5.122, 5.957], [1.101, 7.32, 2.755], [3.418, 3.002, 4.553], [5.388, 7.388, 7.138], [0.771, 9.403, 0.127], [4.337, 1.878, 1.035], [4.772, 8.964, 5.127], [2.273, 8.475, 5.055], [1.784, 2.306, 7.581], [8.534, 3.344, 8.155], [5.452, 9.714, 8.281], [6.72, 3.062, 0.34], [7.725, 6.048, 8.473], [11.115, 6.997, 5.248], [7.403, 9.021, 2.398], [9.854, 8.532, 8.089], [1.926, 0.475, 0.23], [7.598, 2.438, 5.6], [2.377, 4.778, 8.038], [2.561, 5.508, 5.295], [5.683, 0.139, 6.262], [1.012, 9.372, 8.687], [4.373, 9.528, 2.62], [4.062, 0.758, 3.394], [10.685, 4.615, 2.924], [7.046, 7.809, 4.946], [3.618, 5.273, 10.477], [7.332, 5.607, 0.267], [2.368, 4.744, 2.729], [0.961, 3.51, 10.147], [0.064, 6.293, 8.322], [7.916, 10.364, 5.648], [8.356, 3.133, 2.372], [2.453, 7.353, 7.588], [10.359, 1.648, 6.421], [9.456, 8.671, 4.347], [6.023, 3.838, 3.871], [9.384, 6.934, 2.053], [3.004, 0.17, 6.05], [4.551, 10.284, 10.971], [7.093, 6.287, 2.875], [3.103, 7.821, 10.218], [6.906, 0.238, 0.519], [4.217, 6.785, 3.72], [0.32, 2.069, 1.759], [2.817, 0.032, 8.762], [5.503, 7.46, 1.262], [0.529, 3.961, 5.513], [9.803, 0.028, 0.282], [5.921, 4.337, 9.288], [3.742, 2.332, 9.525], [8.731, 5.161, 5.232], [6.22, 1.032, 8.895], [1.473, 10.631, 3.344], [9.669, 5.141, 10.208], [9.478, 0.657, 2.886], [4.776, 4.556, 1.68], [9.521, 8.1, 10.805], [6.705, 0.452, 3.128], [4.706, 2.582, 6.828], [10.573, 9.41, 2.313], [0.04, 0.679, 9.047], [9.221, 2.7, 10.934]], "Y": [[10.793, 4.049, 0.702], [0.982, 0.305, 7.009], [5.638, 1.753, 4.735]], "Zr": [[7.908, 4.061, 9.958], [4.762, 3.499, 10.766], [3.239, 10.269, 4.396], [1.998, 6.151, 9.38], [8.404, 1.475, 1.126], [10.326, 10.042, 9.674], [0.864, 5.471, 4.129], [9.364, 6.874, 9.151], [2.978, 3.682, 6.506], [0.229, 11.141, 1.529], [1.808, 1.774, 9.733], [4.205, 4.754, 3.897], [0.369, 8.843, 4.096], [8.68, 6.818, 4.138], [2.614, 9.815, 10.231], [6.813, 4.405, 2.027], [6.515, 10.374, 9.896], [8.358, 10.311, 3.691], [7.615, 7.502, 0.941], [6.271, 9.272, 6.419], [3.717, 7.134, 5.96], [4.525, 0.822, 7.826], [11.005, 7.729, 1.128], [0.529, 8.069, 7.12], [5.14, 0.105, 1.661], [5.699, 8.079, 3.266]]}}, "structure_relaxed_by_dft": {"cubic_cell_side_angstrom": 11.109, "positions_angstrom": {"La": [[9.669, 2.857, 4.327], [10.879, 3.759, 7.681], [8.249, 1.01, 7.261], [2.602, 2.324, 2.348], [6.871, 4.488, 6.591], [3.234, 6.595, 1.337], [5.441, 6.774, 9.355]], "O": [[8.394, 10.487, 9.056], [7.019, 8.258, 10.193], [0.922, 6.263, 0.165], [0.169, 9.697, 5.965], [4.698, 5.108, 5.956], [1.093, 7.344, 2.768], [3.395, 2.982, 4.517], [5.394, 7.356, 7.123], [0.81, 9.429, 0.248], [4.383, 1.811, 0.945], [4.793, 8.934, 5.106], [2.283, 8.471, 5.069], [1.739, 2.317, 7.55], [8.537, 3.291, 8.134], [5.396, 9.7, 8.228], [6.706, 3.021, 0.322], [7.697, 5.978, 8.437], [0.005, 6.974, 5.285], [7.35, 8.996, 2.36], [9.789, 8.503, 8.019], [1.889, 0.582, 0.264], [7.595, 2.418, 5.549], [2.31, 4.757, 7.999], [2.554, 5.493, 5.289], [5.753, 0.137, 6.238], [0.974, 9.288, 8.759], [4.364, 9.466, 2.621], [4.08, 0.756, 3.344], [10.485, 4.781, 2.989], [7.038, 7.71, 4.929], [3.617, 5.236, 10.432], [7.246, 5.574, 0.252], [2.292, 4.744, 2.709], [0.999, 3.544, 10.192], [0.033, 6.277, 8.331], [7.935, 10.29, 5.546], [8.3, 3.155, 2.374], [2.446, 7.311, 7.59], [10.33, 1.62, 6.342], [9.43, 8.547, 4.345], [6.01, 3.856, 3.89], [9.327, 6.943, 1.988], [3.043, 0.178, 6.023], [4.541, 10.208, 10.931], [7.079, 6.247, 2.858], [3.066, 7.781, 10.208], [6.918, 0.183, 0.483], [4.174, 6.764, 3.702], [0.331, 2.161, 1.9], [2.781, 0.011, 8.731], [5.483, 7.408, 1.249], [0.564, 3.923, 5.456], [9.788, 0.084, 0.286], [5.913, 4.279, 9.213], [3.711, 2.323, 9.419], [8.754, 5.122, 5.328], [6.198, 1.028, 8.889], [1.457, 10.607, 3.353], [9.624, 5.181, 10.214], [9.47, 0.706, 2.862], [4.686, 4.454, 1.701], [9.533, 8.16, 10.757], [6.754, 0.491, 3.052], [4.702, 2.556, 6.782], [10.434, 9.449, 2.373], [0.032, 0.69, 8.989], [9.227, 2.736, 10.948]], "Y": [[10.754, 4.119, 0.76], [0.984, 0.33, 6.948], [5.64, 1.742, 4.703]], "Zr": [[7.913, 4.043, 9.926], [4.754, 3.442, 10.669], [3.253, 10.234, 4.352], [1.961, 6.098, 9.381], [8.345, 1.487, 1.131], [10.275, 10.036, 9.673], [0.859, 5.468, 4.122], [9.282, 6.895, 9.123], [2.967, 3.662, 6.48], [0.212, 0.073, 1.601], [1.764, 1.789, 9.681], [4.171, 4.735, 3.89], [0.368, 8.825, 4.12], [8.708, 6.697, 4.117], [2.595, 9.78, 10.229], [6.751, 4.377, 2.009], [6.494, 10.319, 9.833], [8.41, 10.232, 3.606], [7.578, 7.472, 0.92], [6.303, 9.214, 6.384], [3.706, 7.117, 5.962], [4.514, 0.781, 7.787], [10.964, 7.759, 1.142], [0.518, 8.03, 7.13], [5.165, 0.059, 1.641], [5.706, 8.008, 3.282]]}}, "run_times": ["melt and quench on the learned potential PET-MAD-S 1.6 (with VASP's single points, to correct its pressure), 6 runs (98 to 103 atoms): 6,699 to 10,271 s each on 4 vCPUs (AMD EPYC).", "r²SCAN+rVV10 relaxation in VASP, 6 runs (98 to 103 atoms): 350 to 1,281 s each on 16 vCPUs (AMD EPYC, Intel Xeon).", "r²SCAN response to a field in VASP, 4 runs (98 to 103 atoms): 2,946 to 7,998 s each on 16 vCPUs (AMD EPYC).", "r²SCAN+rVV10 force constants in VASP, 4 runs (98 to 103 atoms): 641 to 985 s each on 16 vCPUs (AMD EPYC, Intel Xeon).", "r²SCAN+rVV10 elastic constants in VASP, 6 runs (98 to 103 atoms): 965 to 1,739 s each on 16 vCPUs (AMD EPYC, Intel Xeon).", "HSE06 levels in VASP, 4 runs (98 to 103 atoms): 307 to 580 s each on 16 vCPUs (AMD EPYC, Intel Xeon).", "r²SCAN optical spectrum in VASP, 4 runs (98 to 103 atoms): 971 to 1,266 s each on 16 vCPUs (AMD EPYC, Intel Xeon)."]}